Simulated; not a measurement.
{"formula": "ZnGa14Sn", "space_group": "P4/mmm", "property": "optical response and colour of a metal", "method": {"name": "r²SCAN", "program": "dft", "known_error": "In our tests on 21 metals, its reflectance near 633 nm missed the measured one by 4 percentage points in the median, but by 19 to 28 in copper, TiN and AuAl₂, and in an earlier test by 38 in VN."}, "notes": ["The spectrum is that of independent particles, without local fields or spin–orbit coupling. The free electrons' damping isn't calculated, but taken as 0.1 eV. The transitions between bands are smeared by 0.1 eV, and their lifetimes, which would smooth peaks and dips, are left out.", "A reflectance is a flat surface's at normal incidence, and the colour is that of its mirror reflection in daylight. They and ε are means over polarisations. The film is free-standing and has that mean ε, and the sunlight is AM1.5G. The sphere is far smaller than the wavelength, and a value for a range is a mean over photon energy.", "The lowest plasmon is taken as the first energy at which ε₁ rises through zero with an ε₂ under 2, or under 5 if that zero is sharp. The strongest peak of energy loss can lie far higher. Over 8 eV ε₁ often grazes zero, so the plasmon can be many eV wide, and another zero could have counted. Its energy hasn't been tested against measurement.", "The remaining notes are on the crystal's structure and ground state.", "r²SCAN puts grey tin, the reference for Sn, about 0.1 eV per atom too far below white tin, the metal (against the real difference in Mehl et al., arXiv:2010.07168). So a metal's formation energy can be about 0.1 eV too high for each Sn atom, as our fit to measured intermetallics also finds, with a wide scatter. That changes its energy above the hull only where elemental Sn is a competing phase."], "values": {"unscreened_plasma_energy_of_free_electrons_eV": 10.66, "least_unscreened_plasma_energy_over_polarisations_eV": 10.42, "polarisation_of_plasmon_and_onset": "none, as they are those of the mean ε", "lowest_plasmon_eV": 13.63, "interband_onset_eV": null, "reflectance_percent": {"450 nm": 93, "550 nm": 93, "633 nm": 93, "650 nm": 92}, "permittivity_at_633_nm": {"ε1": -60, "ε2": 20}, "interband_ε2": {"0.5 eV": 153, "0.75 eV": 72, "1 eV": 60, "1.25 eV": 53, "1.5 eV": 50, "2 eV": 17, "3 eV": 4.7, "5 eV": 0.95}, "plasmonic_quality_−ε1/ε2_at_633_nm": 3.1, "colour_CIELAB": {"L*": 97, "a*": 0, "b*": 0, "C*": 0}, "sunlight_absorbed_by_an_opaque_piece_percent": 8, "daylight_through_a_10_nm_film_percent": 8, "width_of_hyperbolic_range_eV": 0.0, "absorption_of_a_small_sphere_in_water_um2_per_um3": {"400 to 700 nm": 2.0, "700 to 1350 nm": 0.68}, "mean_interband_ε2_from_800_to_2500_nm": 67}, "structure": {"cell": {"a": 5.773, "c": 8.82}, "sites": [["Zn", "1a", 0, 0, 0], ["Ga", "1b", 0, 0, 0.5], ["Ga", "1d", 0.5, 0.5, 0.5], ["Ga", "2e", 0, 0.5, 0.5], ["Ga", "2f", 0, 0.5, 0], ["Ga", "8r", 0.2438, 0.2438, 0.2552], ["Sn", "1c", 0.5, 0.5, 0]], "relaxed_in": "r²SCAN", "starting_structure": "a calculated one from the Alexandria database"}, "ground_state": {"method": "r²SCAN", "program": "dft", "energy_above_hull_meV_per_atom": 164, "magnetic_order": "none"}, "notes_on_the_results": {"notes": ["The free electrons' plasma energy is 10.66 eV (10.4 across c and 11.1 along c). With the transitions between bands, the lowest plasmon lies at 13.63 eV, where the mean ε₁ rises through zero and ε₂, with the free electrons' part, is 0.07.", "The mean ε₂ of the transitions between bands is already over 1 at 0.3 eV, the lowest energy that is looked at, so no onset is given. A clear window, in which it stays under 1 just above the plasmon, is looked for only where the plasmon lies under 5 eV.", "The absorption of a small sphere of it in water has no strong, clear peak between 0.5 and 5 eV, but rises to 20 μm² per μm³ by 5 eV. The sphere's plasmon needs ε₁ near −3.5 and a small ε₂."]}, "run_times": {"this_property": ["r²SCAN single point with independent-particle optics (16 atoms, 192 k-points, 48-point k-mesh for the optics, 195 bands, k·p interpolation between the k-points): 2.6 min on 4 vCPUs (Intel Xeon)."]}}